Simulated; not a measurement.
{"formula": "FeCo5", "space_group": "C2/m", "property": "relaxed structure and formation energy", "method": {"name": "r²SCAN", "program": "dft", "known_error": "On magnetic metals in our tests, it missed measured formation enthalpies by 0.08 eV per atom and volumes by 2% on average. Its competing phases and elements may have used any of our builds. Put on one zero, their energies agreed within 0.13 meV per atom in nine of ten, but about one magnetic run in fifty ended in another state."}, "notes": ["A learned potential took the relaxation's first steps, and DFT finished it. No distortion of lower symmetry was looked for, except any that an order of spins or orbitals brings, so the crystal may be unstable against one.", "The hull is built from a list of measured and predicted phases of these elements, in the same method. Most of those were relaxed by a learned potential and then loosely by DFT, which in a few left the potential's cell as it was.", "In our tests the cohesive energies of 22 transition metals missed by 0.4 eV per atom on average, and a compound carries its elements' errors in proportion.", "The states at the Fermi level are averaged over about 0.1 eV.", "A label such as Co1 counts that element's sites, in the structure's order.", "The formation energy is relative to ferromagnetic bcc Fe and ferromagnetic fcc Co (lower in r²SCAN than its usual form).", "r²SCAN puts the magnetic metals Cr, Fe and Co too low in energy beside many of their compounds, so one that has been made can seem unstable, most of all where that element is among its competing phases. In our tests, the formation energies of CoSb, Co₂P, Zr₂Co, HfCo₂, FeGe, FeSi and Cr₃Si lay about 0.1 to 0.2 eV per atom above measured ones, but those of Pt's alloys with Cr or Fe (CrPt₃, FePt, FePt₃ and Fe₃Pt) lay about as far below.", "r²SCAN can give a metal moments that are too large, or that the real one lacks, and can choose the wrong order."], "values": {"formation_energy_eV_per_atom": -0.071, "energy_above_hull_meV_per_atom": 3, "cohesive_energy_eV_per_atom": 4.79, "band_gap_eV": 0.0, "states_at_fermi_level_per_eV_per_atom": 0.75, "unenhanced_sommerfeld_coefficient_mJ_per_K2_per_mol_of_atoms": 1.77, "density_g_per_cm3": 8.72, "volume_Å3_per_atom": 11.12, "magnetic_order": "ferromagnetic", "kind_of_order_is_decided_in_this_method": true, "net_moment_μB_per_formula_unit": 12.42, "dimensions_of_bonding": 3, "is_polar": false, "nearest_neighbours_Å": {"Co–Co": 2.42, "Fe–Co": 2.43}, "neighbours": {"Fe": "12 Co (8 at 2.43 to 2.44 and 4 at 2.81 to 2.82 Å) and 2 Fe at 2.81 Å", "Co1": "12 Co (8 at 2.42 to 2.43 and 4 at 2.81 to 2.83 Å) and 2 Fe at 2.82 Å", "Co2": "12 Co (6 at 2.42 to 2.45 and 6 at 2.79 to 2.83 Å) and 2 Fe at 2.43 Å", "Co3": "11 Co (6 at 2.43 to 2.45 and 5 at 2.79 to 2.82 Å) and 3 Fe (2 at 2.44 and 1 at 2.81 Å)"}, "lowest_mixture_of_other_formulas": [{"formula": "Co", "share_of_atoms": 0.611}, {"formula": "Fe3Co4", "space_group": "I4/mmm", "share_of_atoms": 0.389, "formation_energy_eV_per_atom": -0.189, "structure_is_from": "Alexandria"}], "energy_above_that_mixture_meV_per_atom": 3}, "structure": {"cell": {"a": 8.895, "b": 2.808, "c": 5.632, "beta": 108.44}, "sites": [["Fe", "2a", 0, 0, 0], ["Co", "2c", 0, 0, 0.5], ["Co", "4i", 0.3355, 0, 0.6673], ["Co", "4i", 0.3335, 0, 0.1675]], "relaxed_in": "r²SCAN", "before_relaxation": {"source": "a calculated one from the Alexandria database", "space_group": "C2/m", "cell": {"a": 8.948, "b": 2.747, "c": 5.784, "beta": 108.91}, "sites": [["Fe", "2a", 0, 0, 0], ["Co", "2c", 0, 0, 0.5], ["Co", "4i", 0.3319, 0, 0.6698], ["Co", "4i", 0.3374, 0, 0.1643]]}}, "notes_on_the_results": {"notes": ["Another structure of this formula, one from Alexandria in space group Cmmm, lies 56 meV per atom above the crystal."]}, "run_times": {"relaxation_and_ground_state": ["The learned potential PET-OMat, first guess at the structure, which DFT may not use (6 atoms): 7 s on 4 vCPUs (AMD EPYC).", "r²SCAN single point, 12 runs (6 atoms): from 11 s (144 k-points, spin-polarised) to 39 s (540 k-points, spin-polarised, light settings) on 4 vCPUs (Intel Xeon), summing to 4.7 min.", "r²SCAN single point, 18 runs (spin-polarised): from 5 s (12 atoms, 270 k-points, light settings) to 58 s (12 atoms, 735 k-points) on 16 vCPUs, summing to 6.7 min.", "r²SCAN relaxation, 5 runs (spin-polarised): from 15 s (6 atoms, 600 k-points, 6 steps) to 84 s (12 atoms, 735 k-points, 9 steps) on 16 vCPUs (Intel Xeon), summing to 3.6 min.", "r²SCAN single point with band energies, 2 runs (6 atoms, 1,620 k-points, spin-polarised): 26 s (bands at 434 k-points) and 29 s (bands at 435 k-points) on 16 vCPUs (Intel Xeon).", "Together these used 3.3 vCPU-hours."]}}